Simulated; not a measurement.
{"formula": "Mn6AlSi", "space_group": "P4/mmm", "property": "electric field gradients and quadrupole couplings", "method": {"name": "r²SCAN", "program": "dft", "known_error": "In our tests on 74 crystals, none a known magnet or with a U, 83 quadrupole couplings lay typically 10% from the measured ones, but small ones can be far off, and in four salts with nearly degenerate d orbitals Fe's Mössbauer splittings were mostly 1.6 to 3 times too large."}, "notes": ["The gradients are for atoms at rest. Vzz is the tensor's principal value of largest size. A coupling is the size of eQVzz/h, for the isotope's tabulated quadrupole moment Q (Stone, IAEA, INDC(NDS)-0833, 2021). A site's number counts its element's sites in the structure's order.", "The gradients are those of the magnetic state, whose order, uneven filling of the orbitals or slight distortion can give a site a gradient or an asymmetry that the structure's symmetry forbids. Where it makes a site's atoms differ, the largest is given. An NQR line leaves out the hyperfine field of that order, which would split it.", "The remaining notes are on the crystal's structure and ground state.", "r²SCAN can give a metal moments that are too large, or that the real one lacks, and can choose the wrong order.", "r²SCAN's large moments on Mn made several metals' volumes over 5% too large in our tests."], "caution": "Some of these results are doubtful; see the notes after them.", "structure": {"cell": {"a": 3.766, "c": 7.148}, "sites": [["Mn", "1a", 0, 0, 0], ["Mn", "1d", 0.5, 0.5, 0.5], ["Mn", "4i", 0, 0.5, 0.2425], ["Al", "1b", 0, 0, 0.5], ["Si", "1c", 0.5, 0.5, 0]], "relaxed_in": "r²SCAN", "starting_structure": "a calculated one from the Open Quantum Materials Database"}, "values": {"sites": {"Mn1": {"Vzz_1e21_V_per_m2": -1.83, "asymmetry": 0.0, "isotope": "55Mn", "quadrupole_coupling_size_MHz": 14.6, "highest_NQR_line_MHz": 4.39}, "Mn2": {"Vzz_1e21_V_per_m2": -0.58, "asymmetry": 0.0, "isotope": "55Mn", "quadrupole_coupling_size_MHz": 4.67, "highest_NQR_line_MHz": 1.4}, "Mn3": {"Vzz_1e21_V_per_m2": 3.21, "asymmetry": 0.32, "isotope": "55Mn", "quadrupole_coupling_size_MHz": 25.6, "highest_NQR_line_MHz": 7.53}, "Al": {"Vzz_1e21_V_per_m2": -0.8, "asymmetry": 0.0, "Vzz_axis": "along c", "isotope": "27Al", "quadrupole_coupling_size_MHz": 2.83, "highest_NQR_line_MHz": 0.849}, "Si": {"Vzz_1e21_V_per_m2": -0.96, "asymmetry": 0.0}}}, "ground_state": {"method": "r²SCAN", "program": "dft", "energy_above_hull_meV_per_atom": 1, "magnetic_order": "ferrimagnetic"}, "notes_on_the_results": {"notes": ["By Löwdin's projections, Al's p orbital along the axis of Vzz holds 1.02 electrons, and the two across it 0.96 each on average. These counts move charge from anions to cations, so they compare only between sites with like neighbours, and to about 0.03 electron. In our tests an imbalance of under 0.2 electron followed the gradient poorly.", "At Mn1, Mn2, Mn3 and Si, a coarser mesh of k-points may change the gradient by up to a quarter, or by 0.04 × 10²¹ V/m² where it is small.", "The remaining notes are on the crystal's structure and ground state.", "The crystal's relaxation moved far from the starting structure."]}, "run_times": {"this_property": ["r²SCAN single point with electric field gradients, 2 runs (8 atoms, spin-polarised): 26 s (1,728 k-points) and 55 s (3,872 k-points) on 16 vCPUs (AMD EPYC).", "r²SCAN single point (8 atoms, 968 k-points, spin-polarised): 60 s on 4 vCPUs (AMD EPYC).", "Together these used 26 vCPU-minutes."]}}